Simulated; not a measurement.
{"formula": "ZnMo2O4", "space_group": "Fd-3m", "property": "refractive index and optical absorption", "method": {"name": "r²SCAN+U by independent particles, moved to HSE06's gap, without excitons, local fields, phonons or spin–orbit coupling", "program": "dft", "known_error": "We have no test on magnets, and in our tests on 54 other crystals with direct gaps over 1.2 eV, it missed the refractive index measured below the gap by 3% on average."}, "notes": ["In a magnet one shift for all transitions is crude, and those within an ion's own shell, which colour many such crystals, are missing. Its magnetic order, with its orbitals, has less symmetry than the given structure, and so adds to any difference between polarisations. Domains, or warmth, would average that part out.", "The onsets share the error of HSE06's gap. In our one test on a magnet of a 4d or 5d metal HSE06's gap was about 2 eV wider than the measured one, and in 44 magnetic insulators of 3d metals it missed by 0.7 eV on average.", "The remaining notes are on the crystal's structure and ground state.", "The gap in r²SCAN+U may be too narrow, but a U on Mo or W can also open a gap in a crystal that is really a metal.", "r²SCAN+U can choose the wrong magnetic order, or give one to a crystal that really has none."], "caution": "Some of these results are doubtful; see the notes after them.", "structure": {"origin_choice": 2, "cell": {"a": 8.763}, "sites": [["Zn", "8a", 0.125, 0.125, 0.125], ["Mo", "16d", 0.5, 0.5, 0.5], ["O", "32e", 0.2558, 0.2558, 0.2558]], "relaxed_in": "r²SCAN+U (U = 2.7 eV on Mo)", "starting_structure": "a calculated one from the Materials Project"}, "values": {"refractive_index_at_long_wavelengths": 2.25, "electronic_permittivity": 5.06, "refractive_index_at_589_nm": 2.34, "abbe_number": null, "onset_of_direct_absorption_at_1_per_μm_eV": 3.09, "onset_above_band_gap_eV": 0.65, "onset_of_direct_absorption_at_10_per_μm_eV": 3.76, "direct_absorption_at_589_nm_per_μm": 0, "efficiency_of_an_ideal_solar_cell_0.5_μm_thick_by_direct_absorption_percent": 3.3}, "ground_state": {"method": "r²SCAN+U", "program": "dft", "energy_above_hull_meV_per_atom": 0, "magnetic_order": "antiferromagnetic"}, "notes_on_the_results": {"notes": ["Every transition is moved down by 0.11 eV, which makes the least direct gap 2.48 eV, as in HSE06. The band gap in HSE06 is 2.45 eV, and without phonons nothing is absorbed between the two.", "The transition across r²SCAN+U's least direct gap is forbidden or nearly so: its Kane energy 2|p|²/m is under 0.01 eV. The first transition at that point whose mean Kane energy is 1 eV or more lies 2.13 eV higher.", "Direct absorption that is under 1 per μm, but can still matter in a thick piece, begins at the least direct gap of 2.48 eV.", "Some polarisation reaches 1 per μm at 3.06 eV, and at 3.24 eV all of them do, a spread of 0.18 eV.", "Up to 9 eV, the mean ε₂, smoothed, has peaks of 3.3 at 4.7 eV, 7.1 at 7.9 eV and 6.9 at 8.8 eV.", "The mean index rises by 0.0831 from 656 to 486 nm, for an Abbe number of 16.2, which doesn't count, since the crystal absorbs at or near those wavelengths.", "Sunlight (AM1.5G) offers 6.9 mA/cm² above the band gap of 2.45 eV, of which a film 500 nm thick on a mirror, with no reflection at its front, absorbs 1.7. With only the radiative loss of a perfect absorber with that gap, a film's efficiency would be 3.3%.", "The order of its spins splits polarisations that the given structure makes alike, so the spread of the onsets is unsure, and the birefringence may owe something to that order.", "HSE06 can hold up moments and open a false gap in a compound of a 4d or 5d metal that is really a metal, as many ruthenates and molybdates are.", "The remaining notes are on the crystal's structure and ground state.", "The crystal's relaxation began in space group R-3m with 14 atoms in the primitive cell, and ended within 0.03 Å of the higher symmetry of space group Fd-3m.", "In its magnetic order, a distortion strains the crystal by up to 0.9% and shifts atoms by up to 0.04 Å, which is averaged out in the structure that is given.", "A U works against bonds between atoms of Mo or W, and favours moments in their place: in our tests with r²SCAN, it removed the pairs of MoO₂'s measured structure, and took the real La₂Mo₂O₇ from 9 to 67 meV per atom above the hull. Here such atoms have moments and lie near enough to bond, so those moments, the structure and any gap may be false, and the crystal may seem more stable than it is."]}, "run_times": {"this_property": ["HSE06 single point with band energies (28 atoms, 32 k-points, bands at 2 k-points, spin-polarised): 4.0 min on 16 vCPUs (AMD EPYC).", "PBEsol+U single point (28 atoms, 8 k-points, spin-polarised): 7 s on 4 vCPUs (AMD EPYC).", "HSE06 single point (28 atoms, 32 k-points, spin-polarised): 3.0 min on 16 vCPUs (AMD EPYC).", "r²SCAN+U single point with independent-particle optics, 2 runs (28 atoms, 108 k-points, spin-polarised): 58 s (1 k-point for the optics, 82 empty bands) and 6.6 min (116 empty bands) on 16 vCPUs (AMD EPYC).", "Together these used 3.9 vCPU-hours."]}}